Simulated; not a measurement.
{"series": "A film of tetragonal (P4mm) BaTiO₃ (001), 17 cation planes thick, ending in BaO, between RuO₂-ended SrRuO₃(001) electrodes", "what_changes": "the film's strain in its plane", "about": "These values are gathered from the members' own records, and the series may have further members that aren't given here. A pair of members is compared in the methods that have both. The methods disagree on it if two put it in opposite orders, each by more than any stated margin, and it's otherwise too close to tell if one is within that margin. Signs are counted likewise. A percentage is null where the mean size is within the margin. Agreement between methods doesn't show that they're right.", "quantities": [{"quantity": "the electron barrier at the top electrode, with the polarisation pointing towards it, with HSE06's band edges, in eV", "methods_and_checks": ["Each is a shorted, periodic stack at 0 K, relaxed in r²SCAN+rVV10 in VASP from one domain, with interfaces that the learned potential PET-MAD proposed. The other methods are single points on that structure. The electrodes are strained onto the film, by amounts and in cells that can differ between members. An alloy is one ordered arrangement. A stack with an electrode of pure Fe, Co or Ni has collinear spin, and any other has no spin, even if it's magnetic. A barrier is the distance from the Fermi level to the film's band edge, extrapolated to its outermost cations along the straight line of the electrostatic potential at its middle's atoms, whose slope is the field. In a polar (001) fluorite that line is fitted with a tail from each face, which falls to 31% a plane, so its field is the one that the middle would have without the faces' distortions. The values with HSE06's edges are r²SCAN+rVV10's, moved by HSE06's shift of the edge in the film's bulk, so for one bulk their changes are r²SCAN+rVV10's own. These ideal interfaces miss our marks against measured ones, which are rough, oxidised and full of defects. Our 52 barriers with HSE06's edges are a mean of 0.6 eV (28%) off, counting three that we couldn't calculate as wholly wrong, and their changes between electrodes 0.47 eV (94%), with 71% of signs right. In GaN the Fermi level always came out too near the valence band, by up to 1.2 eV. In our own tests, HSE06 in the whole stack differed from its edges alone by a mean of 0.15 eV, and by up to 0.7 (25%). An electrode twice as thick moved two stacks' barriers by up to 0.07 eV (3%), and Quantum ESPRESSO matched VASP's PBEsol barriers to a mean of 0.01 eV (under 1%). Faces of nearly the same energy can have very different barriers, and the search can miss a lower one. Between HfO₂, Hf₀.₅Zr₀.₅O₂ and ZrO₂ on one electrode, beyond the usual shift between those films, 30% of the barriers differed by over 0.25 eV (14% of their mean), and the worst by 2.5 eV, which can reverse the change on switching. So such a difference may come from the face that was found, and not from the film or electrode."], "members": [{"member": "at −3% strain", "note": "It has doubts on the k-mesh, spin and carriers that may spill into the film in r²SCAN+rVV10.", "HSE06's edges on r²SCAN+rVV10's line-up": 0.29}, {"member": "at −2% strain", "note": "It has doubts on the k-mesh, spin and carriers that may spill into the film in r²SCAN+rVV10.", "HSE06's edges on r²SCAN+rVV10's line-up": 0.4}, {"member": "at −1% strain", "note": "It has doubts on spin and carriers that may spill into the film in r²SCAN+rVV10.", "HSE06's edges on r²SCAN+rVV10's line-up": 0.59}, {"member": "at the polar bulk's lattice", "note": "It has doubts on spin and a band edge that may pin a lower method.", "HSE06's edges on r²SCAN+rVV10's line-up": 0.71}]}, {"quantity": "the electron barrier at the top electrode, with the polarisation pointing towards it, in eV", "methods_and_checks": ["Each is a shorted, periodic stack at 0 K, relaxed in r²SCAN+rVV10 in VASP from one domain, with interfaces that the learned potential PET-MAD proposed. The other methods are single points on that structure. The electrodes are strained onto the film, by amounts and in cells that can differ between members. An alloy is one ordered arrangement. A stack with an electrode of pure Fe, Co or Ni has collinear spin, and any other has no spin, even if it's magnetic. A barrier is the distance from the Fermi level to the film's band edge, extrapolated to its outermost cations along the straight line of the electrostatic potential at its middle's atoms, whose slope is the field. In a polar (001) fluorite that line is fitted with a tail from each face, which falls to 31% a plane, so its field is the one that the middle would have without the faces' distortions. These ideal interfaces miss our marks against measured ones, which are rough, oxidised and full of defects. Our 52 barriers with HSE06's edges are a mean of 0.6 eV (28%) off, counting three that we couldn't calculate as wholly wrong, and their changes between electrodes 0.47 eV (94%), with 71% of signs right. In GaN the Fermi level always came out too near the valence band, by up to 1.2 eV. In our own tests, HSE06 in the whole stack differed from its edges alone by a mean of 0.15 eV, and by up to 0.7 (25%). An electrode twice as thick moved two stacks' barriers by up to 0.07 eV (3%), and Quantum ESPRESSO matched VASP's PBEsol barriers to a mean of 0.01 eV (under 1%). Faces of nearly the same energy can have very different barriers, and the search can miss a lower one. Between HfO₂, Hf₀.₅Zr₀.₅O₂ and ZrO₂ on one electrode, beyond the usual shift between those films, 30% of the barriers differed by over 0.25 eV (14% of their mean), and the worst by 2.5 eV, which can reverse the change on switching. So such a difference may come from the face that was found, and not from the film or electrode."], "members": [{"member": "at −3% strain", "note": "It has doubts on the k-mesh, spin and carriers that may spill into the film in r²SCAN+rVV10.", "r²SCAN+rVV10": -0.12, "PBEsol": -0.28, "LDA": -0.31, "RPBE": -0.24, "TASK": -0.04}, {"member": "at −2% strain", "note": "It has doubts on the k-mesh, spin and carriers that may spill into the film in r²SCAN+rVV10.", "r²SCAN+rVV10": 0.0, "PBEsol": -0.19, "LDA": -0.24, "RPBE": -0.15, "TASK": 0.09}, {"member": "at −1% strain", "note": "It has doubts on spin and carriers that may spill into the film in r²SCAN+rVV10.", "r²SCAN+rVV10": 0.19, "PBEsol": -0.02, "LDA": -0.06, "RPBE": 0.03, "TASK": 0.3}, {"member": "at the polar bulk's lattice", "note": "It has doubts on spin and a band edge that may pin a lower method.", "r²SCAN+rVV10": 0.31, "PBEsol": 0.1, "LDA": 0.05, "RPBE": 0.15, "TASK": 0.44}], "agreement": {"margin": 0.05, "all methods": {"on_each_member's_sign": {"agree": 0, "disagree": 2, "too_close_to_tell": 2}, "on_each_pair's_order": {"agree": 6, "disagree": 0}}, "PBEsol against r²SCAN+rVV10": {"on_each_member's_sign": {"agree": 2, "disagree": 0, "too_close_to_tell": 2}, "on_each_pair's_order": {"agree": 6, "disagree": 0}, "mean_difference": -0.193, "mean_absolute_difference_as_percent_of_the_mean_size": 124.2, "mean_absolute_difference_in_changes_between_members_as_percent_of_their_mean_size": 11.5}, "LDA against r²SCAN+rVV10": {"on_each_member's_sign": {"agree": 1, "disagree": 1, "too_close_to_tell": 2}, "on_each_pair's_order": {"agree": 6, "disagree": 0}, "mean_difference": -0.235, "mean_absolute_difference_as_percent_of_the_mean_size": 151.6, "mean_absolute_difference_in_changes_between_members_as_percent_of_their_mean_size": 14.9}, "RPBE against r²SCAN+rVV10": {"on_each_member's_sign": {"agree": 2, "disagree": 0, "too_close_to_tell": 2}, "on_each_pair's_order": {"agree": 6, "disagree": 0}, "mean_difference": -0.147, "mean_absolute_difference_as_percent_of_the_mean_size": 95.2, "mean_absolute_difference_in_changes_between_members_as_percent_of_their_mean_size": 8.8}, "TASK against r²SCAN+rVV10": {"on_each_member's_sign": {"agree": 2, "disagree": 0, "too_close_to_tell": 2}, "on_each_pair's_order": {"agree": 6, "disagree": 0}, "mean_difference": 0.102, "mean_absolute_difference_as_percent_of_the_mean_size": 66.1, "mean_absolute_difference_in_changes_between_members_as_percent_of_their_mean_size": 11.5}}}, {"quantity": "the electron barrier at the top electrode, with the polarisation pointing away from it, with HSE06's band edges, in eV", "methods_and_checks": ["Each is a shorted, periodic stack at 0 K, relaxed in r²SCAN+rVV10 in VASP from one domain, with interfaces that the learned potential PET-MAD proposed. The other methods are single points on that structure. The electrodes are strained onto the film, by amounts and in cells that can differ between members. An alloy is one ordered arrangement. A stack with an electrode of pure Fe, Co or Ni has collinear spin, and any other has no spin, even if it's magnetic. A barrier is the distance from the Fermi level to the film's band edge, extrapolated to its outermost cations along the straight line of the electrostatic potential at its middle's atoms, whose slope is the field. In a polar (001) fluorite that line is fitted with a tail from each face, which falls to 31% a plane, so its field is the one that the middle would have without the faces' distortions. The values with HSE06's edges are r²SCAN+rVV10's, moved by HSE06's shift of the edge in the film's bulk, so for one bulk their changes are r²SCAN+rVV10's own. These ideal interfaces miss our marks against measured ones, which are rough, oxidised and full of defects. Our 52 barriers with HSE06's edges are a mean of 0.6 eV (28%) off, counting three that we couldn't calculate as wholly wrong, and their changes between electrodes 0.47 eV (94%), with 71% of signs right. In GaN the Fermi level always came out too near the valence band, by up to 1.2 eV. In our own tests, HSE06 in the whole stack differed from its edges alone by a mean of 0.15 eV, and by up to 0.7 (25%). An electrode twice as thick moved two stacks' barriers by up to 0.07 eV (3%), and Quantum ESPRESSO matched VASP's PBEsol barriers to a mean of 0.01 eV (under 1%). Faces of nearly the same energy can have very different barriers, and the search can miss a lower one. Between HfO₂, Hf₀.₅Zr₀.₅O₂ and ZrO₂ on one electrode, beyond the usual shift between those films, 30% of the barriers differed by over 0.25 eV (14% of their mean), and the worst by 2.5 eV, which can reverse the change on switching. So such a difference may come from the face that was found, and not from the film or electrode."], "members": [{"member": "at −3% strain", "note": "It has doubts on the k-mesh, spin and carriers that may spill into the film in r²SCAN+rVV10.", "HSE06's edges on r²SCAN+rVV10's line-up": 1.73}, {"member": "at −2% strain", "note": "It has doubts on the k-mesh, spin and carriers that may spill into the film in r²SCAN+rVV10.", "HSE06's edges on r²SCAN+rVV10's line-up": 1.71}, {"member": "at −1% strain", "note": "It has doubts on spin and carriers that may spill into the film in r²SCAN+rVV10.", "HSE06's edges on r²SCAN+rVV10's line-up": 1.58}, {"member": "at the polar bulk's lattice", "note": "It has doubts on spin and a band edge that may pin a lower method.", "HSE06's edges on r²SCAN+rVV10's line-up": 1.47}]}, {"quantity": "the electron barrier at the top electrode, with the polarisation pointing away from it, in eV", "methods_and_checks": ["Each is a shorted, periodic stack at 0 K, relaxed in r²SCAN+rVV10 in VASP from one domain, with interfaces that the learned potential PET-MAD proposed. The other methods are single points on that structure. The electrodes are strained onto the film, by amounts and in cells that can differ between members. An alloy is one ordered arrangement. A stack with an electrode of pure Fe, Co or Ni has collinear spin, and any other has no spin, even if it's magnetic. A barrier is the distance from the Fermi level to the film's band edge, extrapolated to its outermost cations along the straight line of the electrostatic potential at its middle's atoms, whose slope is the field. In a polar (001) fluorite that line is fitted with a tail from each face, which falls to 31% a plane, so its field is the one that the middle would have without the faces' distortions. These ideal interfaces miss our marks against measured ones, which are rough, oxidised and full of defects. Our 52 barriers with HSE06's edges are a mean of 0.6 eV (28%) off, counting three that we couldn't calculate as wholly wrong, and their changes between electrodes 0.47 eV (94%), with 71% of signs right. In GaN the Fermi level always came out too near the valence band, by up to 1.2 eV. In our own tests, HSE06 in the whole stack differed from its edges alone by a mean of 0.15 eV, and by up to 0.7 (25%). An electrode twice as thick moved two stacks' barriers by up to 0.07 eV (3%), and Quantum ESPRESSO matched VASP's PBEsol barriers to a mean of 0.01 eV (under 1%). Faces of nearly the same energy can have very different barriers, and the search can miss a lower one. Between HfO₂, Hf₀.₅Zr₀.₅O₂ and ZrO₂ on one electrode, beyond the usual shift between those films, 30% of the barriers differed by over 0.25 eV (14% of their mean), and the worst by 2.5 eV, which can reverse the change on switching. So such a difference may come from the face that was found, and not from the film or electrode."], "members": [{"member": "at −3% strain", "note": "It has doubts on the k-mesh, spin and carriers that may spill into the film in r²SCAN+rVV10.", "r²SCAN+rVV10": 1.32, "PBEsol": 0.96, "LDA": 0.91, "RPBE": 1.06, "TASK": 1.54}, {"member": "at −2% strain", "note": "It has doubts on the k-mesh, spin and carriers that may spill into the film in r²SCAN+rVV10.", "r²SCAN+rVV10": 1.31, "PBEsol": 0.97, "LDA": 0.93, "RPBE": 1.06, "TASK": 1.53}, {"member": "at −1% strain", "note": "It has doubts on spin and carriers that may spill into the film in r²SCAN+rVV10.", "r²SCAN+rVV10": 1.18, "PBEsol": 0.86, "LDA": 0.82, "RPBE": 0.95, "TASK": 1.39}, {"member": "at the polar bulk's lattice", "note": "It has doubts on spin and a band edge that may pin a lower method.", "r²SCAN+rVV10": 1.07, "PBEsol": 0.78, "LDA": 0.74, "RPBE": 0.86, "TASK": 1.28}], "agreement": {"margin": 0.05, "all methods": {"on_each_member's_sign": {"agree": 4, "disagree": 0}, "on_each_pair's_order": {"agree": 5, "disagree": 0, "too_close_to_tell": 1}}, "PBEsol against r²SCAN+rVV10": {"on_each_member's_sign": {"agree": 4, "disagree": 0}, "on_each_pair's_order": {"agree": 5, "disagree": 0, "too_close_to_tell": 1}, "mean_difference": -0.328, "mean_absolute_difference_as_percent_of_the_mean_size": 26.8, "mean_absolute_difference_in_changes_between_members_as_percent_of_their_mean_size": 26.1}, "LDA against r²SCAN+rVV10": {"on_each_member's_sign": {"agree": 4, "disagree": 0}, "on_each_pair's_order": {"agree": 5, "disagree": 0, "too_close_to_tell": 1}, "mean_difference": -0.37, "mean_absolute_difference_as_percent_of_the_mean_size": 30.3, "mean_absolute_difference_in_changes_between_members_as_percent_of_their_mean_size": 29.5}, "RPBE against r²SCAN+rVV10": {"on_each_member's_sign": {"agree": 4, "disagree": 0}, "on_each_pair's_order": {"agree": 5, "disagree": 0, "too_close_to_tell": 1}, "mean_difference": -0.238, "mean_absolute_difference_as_percent_of_the_mean_size": 19.5, "mean_absolute_difference_in_changes_between_members_as_percent_of_their_mean_size": 19.3}, "TASK against r²SCAN+rVV10": {"on_each_member's_sign": {"agree": 4, "disagree": 0}, "on_each_pair's_order": {"agree": 5, "disagree": 0, "too_close_to_tell": 1}, "mean_difference": 0.215, "mean_absolute_difference_as_percent_of_the_mean_size": 17.6, "mean_absolute_difference_in_changes_between_members_as_percent_of_their_mean_size": 4.5}}}, {"quantity": "the upward polarisation in the film's middle, as a share of the bulk's at the same strain, after relaxing from the upward state", "methods_and_checks": ["Each is a shorted, periodic stack at 0 K, relaxed in r²SCAN+rVV10 in VASP from one domain, with interfaces that the learned potential PET-MAD proposed. The other methods are single points on that structure. The electrodes are strained onto the film, by amounts and in cells that can differ between members. An alloy is one ordered arrangement. A stack with an electrode of pure Fe, Co or Ni has collinear spin, and any other has no spin, even if it's magnetic. The barriers' changes on switching also miss our mark. Eight are a mean of 0.7 eV (130%) from measured ones, which is worse than guessing no change. SrRuO₃'s screening length on BaTiO₃ is 2.1 and 3.4 times two measured ones. An electrode twice as thick moved two stacks' changes by 0.05 eV (14 and 10%). Faces of nearly the same energy can have very different barriers, and the search can miss a lower one. Between HfO₂, Hf₀.₅Zr₀.₅O₂ and ZrO₂ on one electrode, beyond the usual shift between those films, 30% of the barriers differed by over 0.25 eV (14% of their mean), and the worst by 2.5 eV, which can reverse the change on switching. So such a difference may come from the face that was found, and not from the film or electrode."], "members": [{"member": "at −3% strain", "note": "It has doubts on the k-mesh, spin and carriers that may spill into the film in r²SCAN+rVV10.", "r²SCAN+rVV10": 0.82}, {"member": "at −2% strain", "note": "It has doubts on the k-mesh, spin and carriers that may spill into the film in r²SCAN+rVV10.", "r²SCAN+rVV10": 0.78}, {"member": "at −1% strain", "note": "It has doubts on spin and carriers that may spill into the film in r²SCAN+rVV10.", "r²SCAN+rVV10": 0.71}, {"member": "at the polar bulk's lattice", "note": "It has doubts on spin and a band edge that may pin a lower method.", "r²SCAN+rVV10": 0.62}]}, {"quantity": "the top electrode's electron barrier with the polarisation pointing away from it, less that with it pointing towards it, in eV", "methods_and_checks": ["Each is a shorted, periodic stack at 0 K, relaxed in r²SCAN+rVV10 in VASP from one domain, with interfaces that the learned potential PET-MAD proposed. The other methods are single points on that structure. The electrodes are strained onto the film, by amounts and in cells that can differ between members. An alloy is one ordered arrangement. A stack with an electrode of pure Fe, Co or Ni has collinear spin, and any other has no spin, even if it's magnetic. A barrier is the distance from the Fermi level to the film's band edge, extrapolated to its outermost cations along the straight line of the electrostatic potential at its middle's atoms, whose slope is the field. In a polar (001) fluorite that line is fitted with a tail from each face, which falls to 31% a plane, so its field is the one that the middle would have without the faces' distortions. A cubic electrode on a perovskite starts from one registry in both polarities, and otherwise each polarity has its own lowest interfaces. A change in their bonding can outweigh the imperfect screening, and reverse the sign. The barriers' changes on switching also miss our mark. Eight are a mean of 0.7 eV (130%) from measured ones, which is worse than guessing no change. SrRuO₃'s screening length on BaTiO₃ is 2.1 and 3.4 times two measured ones. An electrode twice as thick moved two stacks' changes by 0.05 eV (14 and 10%). Faces of nearly the same energy can have very different barriers, and the search can miss a lower one. Between HfO₂, Hf₀.₅Zr₀.₅O₂ and ZrO₂ on one electrode, beyond the usual shift between those films, 30% of the barriers differed by over 0.25 eV (14% of their mean), and the worst by 2.5 eV, which can reverse the change on switching. So such a difference may come from the face that was found, and not from the film or electrode."], "members": [{"member": "at −3% strain", "note": "It has doubts on the k-mesh, spin and carriers that may spill into the film in r²SCAN+rVV10.", "r²SCAN+rVV10": 1.44, "PBEsol": 1.24, "LDA": 1.22, "RPBE": 1.3, "TASK": 1.58}, {"member": "at −2% strain", "note": "It has doubts on the k-mesh, spin and carriers that may spill into the film in r²SCAN+rVV10.", "r²SCAN+rVV10": 1.31, "PBEsol": 1.16, "LDA": 1.16, "RPBE": 1.21, "TASK": 1.45}, {"member": "at −1% strain", "note": "It has doubts on spin and carriers that may spill into the film in r²SCAN+rVV10.", "r²SCAN+rVV10": 0.99, "PBEsol": 0.88, "LDA": 0.88, "RPBE": 0.91, "TASK": 1.09}, {"member": "at the polar bulk's lattice", "note": "It has doubts on spin and a band edge that may pin a lower method.", "r²SCAN+rVV10": 0.76, "PBEsol": 0.68, "LDA": 0.68, "RPBE": 0.7, "TASK": 0.84}], "agreement": {"margin": 0.05, "all methods": {"on_each_member's_sign": {"agree": 4, "disagree": 0}, "on_each_pair's_order": {"agree": 6, "disagree": 0}}, "PBEsol against r²SCAN+rVV10": {"on_each_member's_sign": {"agree": 4, "disagree": 0}, "on_each_pair's_order": {"agree": 6, "disagree": 0}, "mean_difference": -0.135, "mean_absolute_difference_as_percent_of_the_mean_size": 12.0, "mean_absolute_difference_in_changes_between_members_as_percent_of_their_mean_size": 16.9}, "LDA against r²SCAN+rVV10": {"on_each_member's_sign": {"agree": 4, "disagree": 0}, "on_each_pair's_order": {"agree": 6, "disagree": 0}, "mean_difference": -0.14, "mean_absolute_difference_as_percent_of_the_mean_size": 12.4, "mean_absolute_difference_in_changes_between_members_as_percent_of_their_mean_size": 19.5}, "RPBE against r²SCAN+rVV10": {"on_each_member's_sign": {"agree": 4, "disagree": 0}, "on_each_pair's_order": {"agree": 6, "disagree": 0}, "mean_difference": -0.095, "mean_absolute_difference_as_percent_of_the_mean_size": 8.4, "mean_absolute_difference_in_changes_between_members_as_percent_of_their_mean_size": 11.0}, "TASK against r²SCAN+rVV10": {"on_each_member's_sign": {"agree": 4, "disagree": 0}, "on_each_pair's_order": {"agree": 6, "disagree": 0}, "mean_difference": 0.115, "mean_absolute_difference_as_percent_of_the_mean_size": 10.2, "mean_absolute_difference_in_changes_between_members_as_percent_of_their_mean_size": 9.3}}}, {"quantity": "the top electrode's effective screening length, in Å", "methods_and_checks": ["Each is a shorted, periodic stack at 0 K, relaxed in r²SCAN+rVV10 in VASP from one domain, with interfaces that the learned potential PET-MAD proposed. The other methods are single points on that structure. The electrodes are strained onto the film, by amounts and in cells that can differ between members. An alloy is one ordered arrangement. A stack with an electrode of pure Fe, Co or Ni has collinear spin, and any other has no spin, even if it's magnetic. A barrier is the distance from the Fermi level to the film's band edge, extrapolated to its outermost cations along the straight line of the electrostatic potential at its middle's atoms, whose slope is the field. In a polar (001) fluorite that line is fitted with a tail from each face, which falls to 31% a plane, so its field is the one that the middle would have without the faces' distortions. The effective screening length is ε₀ times the barrier's change on switching, over the displacement field's. A cubic electrode on a perovskite starts from one registry in both polarities, and otherwise each polarity has its own lowest interfaces. A change in their bonding can outweigh the imperfect screening, and reverse the sign. The barriers' changes on switching also miss our mark. Eight are a mean of 0.7 eV (130%) from measured ones, which is worse than guessing no change. SrRuO₃'s screening length on BaTiO₃ is 2.1 and 3.4 times two measured ones. An electrode twice as thick moved two stacks' changes by 0.05 eV (14 and 10%). Faces of nearly the same energy can have very different barriers, and the search can miss a lower one. Between HfO₂, Hf₀.₅Zr₀.₅O₂ and ZrO₂ on one electrode, beyond the usual shift between those films, 30% of the barriers differed by over 0.25 eV (14% of their mean), and the worst by 2.5 eV, which can reverse the change on switching. So such a difference may come from the face that was found, and not from the film or electrode."], "members": [{"member": "at −3% strain", "note": "It has doubts on the k-mesh, spin and carriers that may spill into the film in r²SCAN+rVV10.", "r²SCAN+rVV10": 0.156}, {"member": "at −2% strain", "note": "It has doubts on the k-mesh, spin and carriers that may spill into the film in r²SCAN+rVV10.", "r²SCAN+rVV10": 0.175}, {"member": "at −1% strain", "note": "It has doubts on spin and carriers that may spill into the film in r²SCAN+rVV10.", "r²SCAN+rVV10": 0.165}, {"member": "at the polar bulk's lattice", "note": "It has doubts on spin and a band edge that may pin a lower method.", "r²SCAN+rVV10": 0.168}]}, {"quantity": "the field along the polarisation, in MV/cm", "methods_and_checks": ["Each is a shorted, periodic stack at 0 K, relaxed in r²SCAN+rVV10 in VASP from one domain, with interfaces that the learned potential PET-MAD proposed. The other methods are single points on that structure. The electrodes are strained onto the film, by amounts and in cells that can differ between members. An alloy is one ordered arrangement. A stack with an electrode of pure Fe, Co or Ni has collinear spin, and any other has no spin, even if it's magnetic. A barrier is the distance from the Fermi level to the film's band edge, extrapolated to its outermost cations along the straight line of the electrostatic potential at its middle's atoms, whose slope is the field. In a polar (001) fluorite that line is fitted with a tail from each face, which falls to 31% a plane, so its field is the one that the middle would have without the faces' distortions. A cubic electrode on a perovskite starts from one registry in both polarities, and otherwise each polarity has its own lowest interfaces. A change in their bonding can outweigh the imperfect screening, and reverse the sign. The barriers' changes on switching also miss our mark. Eight are a mean of 0.7 eV (130%) from measured ones, which is worse than guessing no change. SrRuO₃'s screening length on BaTiO₃ is 2.1 and 3.4 times two measured ones. An electrode twice as thick moved two stacks' changes by 0.05 eV (14 and 10%). Faces of nearly the same energy can have very different barriers, and the search can miss a lower one. Between HfO₂, Hf₀.₅Zr₀.₅O₂ and ZrO₂ on one electrode, beyond the usual shift between those films, 30% of the barriers differed by over 0.25 eV (14% of their mean), and the worst by 2.5 eV, which can reverse the change on switching. So such a difference may come from the face that was found, and not from the film or electrode."], "members": [{"member": "at −3% strain", "note": "It has doubts on the k-mesh, spin and carriers that may spill into the film in r²SCAN+rVV10.", "r²SCAN+rVV10": -4.27, "PBEsol": -3.69, "LDA": -3.62, "RPBE": -3.86, "TASK": -4.68}, {"member": "at −2% strain", "note": "It has doubts on the k-mesh, spin and carriers that may spill into the film in r²SCAN+rVV10.", "r²SCAN+rVV10": -3.97, "PBEsol": -3.51, "LDA": -3.52, "RPBE": -3.65, "TASK": -4.37}, {"member": "at −1% strain", "note": "It has doubts on spin and carriers that may spill into the film in r²SCAN+rVV10.", "r²SCAN+rVV10": -3.03, "PBEsol": -2.71, "LDA": -2.71, "RPBE": -2.8, "TASK": -3.35}, {"member": "at the polar bulk's lattice", "note": "It has doubts on spin and a band edge that may pin a lower method.", "r²SCAN+rVV10": -2.37, "PBEsol": -2.12, "LDA": -2.13, "RPBE": -2.19, "TASK": -2.62}], "agreement": {"margin": 0.3, "all methods": {"on_each_member's_sign": {"agree": 4, "disagree": 0}, "on_each_pair's_order": {"agree": 5, "disagree": 0, "too_close_to_tell": 1}}, "PBEsol against r²SCAN+rVV10": {"on_each_member's_sign": {"agree": 4, "disagree": 0}, "on_each_pair's_order": {"agree": 5, "disagree": 0, "too_close_to_tell": 1}, "mean_difference": 0.402, "mean_absolute_difference_as_percent_of_the_mean_size": 11.8, "mean_absolute_difference_in_changes_between_members_as_percent_of_their_mean_size": 17.0}, "LDA against r²SCAN+rVV10": {"on_each_member's_sign": {"agree": 4, "disagree": 0}, "on_each_pair's_order": {"agree": 5, "disagree": 0, "too_close_to_tell": 1}, "mean_difference": 0.415, "mean_absolute_difference_as_percent_of_the_mean_size": 12.2, "mean_absolute_difference_in_changes_between_members_as_percent_of_their_mean_size": 20.5}, "RPBE against r²SCAN+rVV10": {"on_each_member's_sign": {"agree": 4, "disagree": 0}, "on_each_pair's_order": {"agree": 5, "disagree": 0, "too_close_to_tell": 1}, "mean_difference": 0.285, "mean_absolute_difference_as_percent_of_the_mean_size": 8.4, "mean_absolute_difference_in_changes_between_members_as_percent_of_their_mean_size": 11.7}, "TASK against r²SCAN+rVV10": {"on_each_member's_sign": {"agree": 4, "disagree": 0}, "on_each_pair's_order": {"agree": 5, "disagree": 0, "too_close_to_tell": 1}, "mean_difference": -0.345, "mean_absolute_difference_as_percent_of_the_mean_size": 10.1, "mean_absolute_difference_in_changes_between_members_as_percent_of_their_mean_size": 8.4}}}]}